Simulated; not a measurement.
{"formula": "TiNI", "space_group": "Pmmn", "property": "point defect", "of": {"defect": "Ti vacancy"}, "method": {"name": "HSE06 supercell at one k-point, with the atoms held where r²SCAN+rVV10 left them after a search in PBEsol, and corrected for its size", "program": "VASP 6.6.1, with our DFT code for the band gap and the permittivities, and pydefect 0.10.1 for the correction", "known_error": "This sort of defect wasn't checked systematically, but donors' levels deeper than 0.1 eV were 0.3 eV from measured ones on average, and anion vacancies' 0.5 eV; those tests had no host whose gap r²SCAN closes."}, "notes": ["Only the nearest neighbours are listed, so longer bonds may be left out."], "caution": "Some of these results are doubtful; see the notes after them.", "values": {"host_band_gap_eV": 0.55, "stable_charges": [2, -3], "further_charges_may_be_stable": true, "transition_levels": [{"charges": "+2/-3", "above_valence_band_eV": 0.18, "below_conduction_band_eV": 0.37}]}, "structure": {"origin_choice": 2, "cell": {"a": 3.521, "b": 3.928, "c": 9.026}, "sites": [["Ti", "2a", 0.25, 0.25, 0.0777], ["N", "2b", 0.25, 0.75, 0.0342], ["I", "2b", 0.25, 0.75, 0.6796]], "relaxed_in": "r²SCAN+rVV10", "starting_structure": "a measured one from the Crystallography Open Database"}, "ground_state": {"method": "r²SCAN+rVV10", "program": "our DFT code", "energy_above_hull_meV_per_atom": 0, "magnetic_order": "none"}, "notes_on_the_results": {"notes": ["Charges from +2 to −4 were calculated, in a supercell of 48 atoms whose images lie 10.6 Å apart. There, at one mean-value k-point, away from Γ, VASP relaxed 39 defect structures with PBEsol, and then, with r²SCAN+rVV10, the best at each charge that the defect held. A relaxation stops, often at its first step in the second functional, once it is predicted to gain under 4 meV more in the first or 8 meV in the second, and that gain is counted. One that runs out of steps may have up to 50 meV left. The size correction (after Kumagai and Oba) uses a static permittivity of 7 to 73 by axis, from our DFT code's perturbation theory with r²SCAN. That functional gives this crystal a direct gap of only 0.07 eV, so the permittivity is a rough one, from a coarse k-mesh that avoids the points of high symmetry.", "VASP then ran HSE06 on four of the defect's structures and on the perfect cell, with the atoms held. Those are the states that were stable in r²SCAN or might become so, and the hybrid hasn't tested any other charge. The valence-band top is the perfect cell's highest level, moved by r²SCAN's step from its k-point to the true top, and the gap of 0.5 eV is HSE06's by our DFT code. Spin–orbit coupling is left out, and may narrow that gap by up to a few tenths of an eV.", "As the Fermi level rises through the gap, the defect's charge goes from +2 to −3. (+2/−3) lies 0.18 eV above the valence-band top and 0.37 eV below the conduction-band bottom. It takes more than one electron at once (negative U), and there the charge +1 lies 0.34 eV higher by a hydrogen-like estimate, 0 lies 0.37 eV higher by a hydrogen-like estimate, −1 lies 0.19 eV higher by a hydrogen-like estimate and −2 lies 0.03 eV higher.", "Counting from the valence-band top, the study from r²SCAN+rVV10's energies, in the same gap, has (+2/−2) at 0.09 eV; (−2/−3) at 0.12 eV.", "At a charge of −3, with one unpaired electron and 95% of the atoms' spin on four I, its 4 nearest N (at first 2.00 to 2.03 Å away) move by 0.1 to 0.3 Å outwards. At a charge of +2, one N atom nearby moves 1.4 Å, and then has 1 N at 1.22 Å.", "At a charge of 0, HSE06 leaves a force of 1.1 eV/Å, net of any in the perfect cell, on an atom of a localised state that misses being stable by 0.39 eV, so that state might gain up to some tenths of an eV by relaxing.", "At a charge of +2, 0 and −2 at least one starting structure didn't settle, or rearranged the whole cell, and is left out. At a charge of −2 or above, the vacancy's holes can bond the anions around it in many ways. So further starting structures brought those anions together, or moved one towards the empty site. The most promising new structures, if any, were also relaxed in r²SCAN+rVV10, and count where it finds them clearly lower. A still lower one isn't ruled out. That near the valence-band top, and at so high a charge, (+2/−3) may not lie in the gap at all, given the error of the correction for the cell's size.", "The remaining notes are on the crystal's structure and ground state.", "In r²SCAN+rVV10, a gap as narrow as this crystal's is often half the real one, or less."]}, "run_times": {"this_property": ["Our DFT code, r²SCAN single point, 2 runs (6 atoms): 8 s (80 k-points) and 13 s (720 k-points) on 4 vCPUs (AMD EPYC).", "Our DFT code, r²SCAN single point with band energies (6 atoms, 336 k-points, bands at 303 k-points): 7 s on 16 vCPUs (AMD EPYC).", "Our DFT code, r²SCAN single point with band energies, 2 runs (6 atoms, 336 k-points): 9 s (bands at 4 k-points) and 14 s (bands at 15 k-points) on 4 vCPUs (AMD EPYC).", "Our DFT code, HSE06 single point with band energies, 2 runs (6 atoms, 120 k-points): 52 s (bands at 2 k-points) and 69 s (bands at 4 k-points) on 16 vCPUs (AMD EPYC).", "Our DFT code, HSE06 single point (6 atoms, 120 k-points): 35 s on 16 vCPUs (AMD EPYC).", "Our DFT code, r²SCAN single point with band energies (6 atoms, 160 k-points, bands at 4 k-points): 9 s on 4 vCPUs (AMD EPYC).", "Our DFT code, r²SCAN DFPT permittivity and Born charges with their ground state (6 atoms, 64 k-points): 3.2 min on 4 vCPUs (AMD EPYC).", "Our DFT code, r²SCAN DFPT Γ-point phonons with their ground state (6 atoms, 64 k-points): 6.9 min on 4 vCPUs (AMD EPYC).", "pydefect, finite-size charge corrections, 39 runs: 2 to 3 s each on 4 vCPUs, summing to 95 s.", "Its runs, timed or not, include those on the perfect crystal, and the semilocal search for the defect's structures."]}}